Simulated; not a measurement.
{"formula": "KSn3Br7", "space_group": "C2/m", "property": "relaxed structure and formation energy", "method": {"name": "r²SCAN+rVV10", "program": "our DFT code"}, "notes": ["A learned potential took the relaxation's first steps, and DFT finished it. No distortion of lower symmetry was looked for, except any that an order of spins or orbitals brings, so the crystal may be unstable against one.", "The values with spin–orbit coupling rest on a further run, with no atom moved. All the others leave it out. In our tests on six compounds, our DFT code and VASP differed by 0.01 eV per atom on average in the coupling's effect on the formation energy.", "The hull is built from a list of measured and predicted phases of these elements, in the same method. Most of those were relaxed by a learned potential and then loosely by DFT, which in a few left the potential's cell as it was.", "A label such as Sn1 counts that element's sites, in the structure's order.", "The formation energy is relative to bcc K, grey Sn and solid Br₂.", "Our list of phases has no other structure of this formula, so none was compared.", "The gap of a halide in r²SCAN+rVV10 is typically 25 to 35% too narrow, by our tests."], "values": {"formation_energy_eV_per_atom": -0.99, "energy_above_hull_meV_per_atom": 68, "cohesive_energy_eV_per_atom": 2.96, "band_gap_eV": 2.06, "gap_is_direct": false, "least_direct_gap_eV": 2.31, "density_g_per_cm3": 4.5, "volume_Å3_per_atom": 32.04, "magnetic_order": "none", "formation_energy_with_spin_orbit_eV_per_atom": -0.98, "band_gap_with_spin_orbit_eV": 2.01, "least_direct_gap_with_spin_orbit_eV": 2.23, "dimensions_of_bonding": 3, "is_polar": false, "nearest_neighbours_Å": {"Sn–Br": 2.94, "K–Br": 3.27}, "neighbours": {"K": "8 Br (2 at 3.27, 2 at 3.58 and 4 at 3.75 Å) [4 more Br at 4.40 Å]", "Sn1": "6 Br (2 at 2.94 and 4 at 2.97 Å) [SnBr₆ octahedron, angles 81 to 99°]", "Sn2": "7 Br at 2.98 to 3.19 Å [SnBr₇ pentagonal bipyramid]", "Br1": "2 Sn at 2.98 Å (180° apart) and 2 K at 3.58 Å", "Br2": "3 Sn (1 at 2.94 and 2 at 3.06 Å) and 1 K at 3.27 Å", "Br3": "3 Sn (1 at 2.97, 1 at 2.99 and 1 at 3.19 Å) and 1 K at 3.75 Å"}, "lowest_mixture_of_other_formulas": [{"formula": "KSn2Br5", "space_group": "I4/mcm", "share_of_atoms": 0.727, "formation_energy_eV_per_atom": -1.143, "structure_is_from": "the Materials Project"}, {"formula": "SnBr2", "space_group": "Pnma", "share_of_atoms": 0.273, "formation_energy_eV_per_atom": -0.832, "structure_is_from": "the Materials Project"}], "energy_above_that_mixture_meV_per_atom": 68}, "structure": {"cell": {"a": 9.406, "b": 10.955, "c": 7.152, "beta": 106.96}, "sites": [["K", "2a", 0, 0, 0], ["Sn", "2b", 0, 0.5, 0], ["Sn", "4h", 0, 0.2719, 0.5], ["Br", "2c", 0, 0, 0.5], ["Br", "4i", 0.3392, 0, 0.2957], ["Br", "8j", 0.1783, 0.2941, 0.2172]], "relaxed_in": "r²SCAN+rVV10", "before_relaxation": {"source": "a calculated one from the Alexandria database", "space_group": "C2/m", "cell": {"a": 9.749, "b": 11.039, "c": 7.462, "beta": 109.42}, "sites": [["K", "2a", 0, 0, 0], ["Sn", "2b", 0, 0.5, 0], ["Sn", "4h", 0, 0.2715, 0.5], ["Br", "2c", 0, 0, 0.5], ["Br", "4i", 0.3451, 0, 0.2817], ["Br", "8j", 0.1706, 0.2916, 0.2271]]}}, "notes_on_the_results": {"notes": ["Through its 6 Br, Sn1 shares edges with 4 Sn, and corners with 4 Sn (Sn–Br–Sn 142°). Through its 7 Br, Sn2 shares edges with 5 Sn, and corners with 3 Sn. That count leaves out K.", "No moments survive from a start with parallel spins.", "The band gap is indirect, from a point near k = (0.05, 0.8, −0.03) to a point near k = (0.02, 0.41, 0.47). The least direct gap lies at the zone-boundary point k = (0.5, 0.5, 0). Here k is in the reciprocal axes of the conventional cell."], "on_the_method": {"known_error": "On compounds with a large volume per atom in our tests, it missed measured formation enthalpies by 0.06 eV per atom and volumes by 1.7% on average. Its competing phases and elements may have used any of our builds. Put on one zero, their energies agreed within 0.13 meV per atom in nine of ten, but about one magnetic run in fifty ended in another state."}}, "run_times": {"relaxation_and_ground_state": ["The learned potential PET-MAD, first guess at the structure, which DFT may not use (11 atoms): 13 s on 4 vCPUs (AMD EPYC).", "Our DFT code, r²SCAN+rVV10 single point, 2 runs (11 atoms): 23 s (36 k-points, spin-polarised) and 24 s (18 k-points) on 4 vCPUs (Intel Xeon).", "Our DFT code, r²SCAN+rVV10 single point (11 atoms, 128 k-points): 11 s on 16 vCPUs (Intel Xeon).", "Our DFT code, r²SCAN+rVV10 relaxation (11 atoms, 36 k-points, 5 steps): 13 s on 16 vCPUs (Intel Xeon).", "Our DFT code, r²SCAN+rVV10 single point with band energies, 3 runs (11 atoms, 36 k-points): from 7 s (bands at 44 k-points) to 12 s (bands at 30 k-points) on 16 vCPUs (Intel Xeon), summing to 29 s.", "Our DFT code, r²SCAN+rVV10+SOC single point with band energies (11 atoms, 18 k-points, bands at 11 k-points): 8 s on 16 vCPUs (Intel Xeon).", "Together these used 20 vCPU-minutes."]}}